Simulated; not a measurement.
{"property": "capture of carriers at a defect's level", "host": "monoclinic HfO₂", "formula": "HfO2", "space_group": "P2_1/c", "defect": "Ba on a site of Hf next to an interstitial H", "symbol": "Ba_Hf–H_i", "level": "(-2/-3)", "method": "Every value is calculated by DFT, and not measured, in our plane-wave PAW DFT code. Each is under its method's name: the screened hybrid HSE06; DD-r²SCAN, which is r²SCAN with a share of 1/ε∞ = 0.22 of unscreened exact exchange; the middle-range hybrid HISS; or plain r²SCAN, whose gap is too narrow. The cell has 144 sites, on r²SCAN's lattice, with one mean-value k-point and smooth cutoffs centred on 510 eV (HSE06 and HISS) and 540 eV (DD-r²SCAN and r²SCAN). Each charge's start came from a search of many sites, shapes and spins in r²SCAN and HSE06, on an earlier build, or from further HSE06 relaxations that bettered it. HSE06 relaxed those starts. To find two states that a downhill path joins, one charge's structure is then given the other charge and relaxed. Each method relaxed both states at those spins, and followed each along the line through the minima, with closed shells kept unpolarised. Lower electronic states were searched for at both minima's structures, and not at the other points. The points take a looser SCF tolerance than the default, which moved a test's energy by under 0.2 meV. Where the carrier leaves its orbital on the defect, the difference of the two curves is extended as a straight line. Levels have Kumagai and Oba's correction (Phys. Rev. B 89, 195205), and count from that method's own band edges. The ions beyond the cell are added, as a second vibration that a point charge displaces, to the relaxation energies, Huang–Rhys factors, light, barriers and cross-sections. Cross-sections follow Alkauskas, Yan and Van de Walle (Phys. Rev. B 90, 075202), on each method's anharmonic curves. All take HSE06's electron–phonon coupling with the bands within 26 meV of the edge, uncorrected for the cell's charge, and a point charge's Sommerfeld factor at HSE06's harmonic mean mass. That analysis is by our own code. There is no spin–orbit coupling, dispersion term, vibrational entropy or narrowing of the gap by vibrations.", "lab_check": {"result": "This kind missed most of the marks that were set before it was compared with measurements. Only its levels passed. The figures are HSE06's, mostly for Si, Ge and GaN, and no gate oxide or silicon nitride was checked.", "levels": "Passed in HSE06 and DD-r²SCAN, and missed in the other two. 55 of 57 were found, and missed by 0.13 eV on average (10% of the gap), and by up to 0.67. DD-r²SCAN's missed by 0.13, HISS's by 0.18 and r²SCAN's by 0.28. Differences within a host missed by 0.14 eV, which is 90% of their mean size, though those over 0.2 eV had the right sign in 93% of pairs. The only three in oxides (Ga₂O₃ and ZnO) were all about 0.4 eV too shallow (34 to 71% of their depth). HSE06's gaps of GaN and AlN are 8% too narrow, and the other hybrids' 5 to 16% too wide. Oxides' gaps may be further off.", "relaxation_energies": "Missed. 20 were too large by 0.17 eV on average (53% of the measured mean), as an offset and not a factor, and the other hybrids' were larger still. In GaN about 0.07 eV of that comes from how the measured ones are defined. Changes within a host were good to 28%, and those over 0.1 eV had the right sign in 96% of pairs. Ten phonon energies were 37% too low, largely as they leave out the ions beyond the cell.", "light": "Missed. All 16 energies were too low, by 0.45 eV on average (17%; DD-r²SCAN's missed by 12% and HISS's by 11%) and by up to 1.3 in ZnO, though changes over 0.2 eV within a host all had the right sign. Ten widths in GaN were within 11% on average, but their order was unreliable.", "cross_sections": "Missed badly. 30 of 44 got a value. The 16 that release under three times their relaxation energy were off by a median factor of 10, and by up to 10⁵. The other 14 were off by a median factor of about 6,000, and by up to 10¹⁰ or more, nearly all too low, as were all 7 at attractive centres.", "barriers": "Missed. The cross-sections' own had a value for only 11, which missed by 0.02 eV on average, or as much as their size. Of the 16 classical barriers on the curves, 8 were under 0.1 eV, and the rest were 0.12 to 2.3 eV. So a high barrier or a small cross-section here doesn't show that the real capture is slow."}, "known_error": "A random sample, of 69 levels of 25 defects, was repeated in HSE06 in a cell about twice as large, at one k-point. In gaps over 2 eV the levels moved by 0.3% of the gap on average, the relaxation energies by 1.5% of their mean and the barriers by 5% of theirs. In narrower gaps those were 1.3%, 7% and 27%, the last mostly in a few cases. Cross-sections typically moved under twofold, but at worst by over 10⁵ (in Ge). By the later, fuller set of those repeats, about one in nine distances between the minima, and one in seven Huang–Rhys factors, moved by 10% or more. Searching 26 crossings in all coordinates changed their barriers by about 20% of their mean, and lowered 5 by over 0.1 eV. In a small cell, VASP's HSE06 repeated 172 sums of the two relaxation energies to 0.3% of their mean in the wider gaps, and to 0.5% in the narrower. In one more it ended in another electronic state, and was 55% higher. A barrier that rests on an extended curve is rough. Searching 61 defects again, with three times the random moves, found a lower state at 7 of their 183 stable charges (4%).", "definitions": "Q is the mass-weighted distance along the straight line from the higher charge's minimum (x = 0) to the lower's (x = 1). A charge's relaxation energy is its energy at the other's structure above its own minimum. Its phonon energy is from the cell's curvature along Q about that minimum, and its Huang–Rhys factor counts the phonons in its relaxation. A barrier on the curves is the least classical energy at which the two states meet, with the carrier at its band's edge. Tunnelling or a crossing off the line can make a real activation energy far lower, and a repulsive centre's field adds to it. Marcus's is (released − λ)²/4λ, for the mean relaxation energy λ, where the two are within twofold. A capture is inverted if it releases more than the final charge's relaxation energy. Light's energies are vertical ones, between the level and that band's edge. They're given where they lie in the gap and both charges keep the carrier on the defect, and don't show that it glows. A width is at half height, for a Gaussian. It takes one vibration along the line for all those in the cell, and so is narrower than they would give wherever soft and stiff ones both take part. A cross-section is for direct capture by many phonons alone, into one final structure, and is the coefficient over √(3kT/m), with the density-of-states mass. It leaves out capture through excited or hydrogen-like states, other vibrations, Auger capture and light, so a real one can be far larger. The carrier is taken to be in its band, though many oxides trap holes by themselves. A host's atom between the sites, with an empty site beside it, has sometimes just swung aside by about 1 Å, with its bonds whole. A small v is a vacancy.", "notes_with_values_in_HSE06_unless_they_name_another_method": ["In this host HSE06 traps a hole with no defect, about 0.11 eV from its band's edge. So a defect binds one only by as much as its level is deeper than that.", "Some of these results are doubtful; see the notes after them."], "band_gap_eV": {"HSE06": 5.72, "DD-r²SCAN": 6.58, "HISS": 6.58, "r²SCAN": 4.59}, "level_above_valence_band_eV": {"HSE06": 5.46, "DD-r²SCAN": 6.01, "HISS": 6.23, "r²SCAN": 4.62}, "distance_between_the_minima_u½Å": {"HSE06": 2.3, "DD-r²SCAN": 2.35, "HISS": 2.37, "r²SCAN": 2.16}, "longest_move_of_an_atom_Å": {"HSE06": 0.09, "DD-r²SCAN": 0.1, "HISS": 0.1, "r²SCAN": 0.08}, "part_of_each_relaxation_energy_from_ions_beyond_the_cell_eV": 0.28, "states": [{"charge": -2, "net_spin_μB": 1, "structure_in_HSE06": "One O lies between the sites, with 1 H at 0.98 Å, 2 Hf at 2.03 to 2.21 Å, 3 O at 2.34 to 2.54 Å and 1 Ba at 2.50 Å. One Ba lies 0.44 Å from a 7-fold site of Hf, with 8 O at 2.34 to 3.15 Å. One H lies between the sites, with 1 O at 0.98 Å. A 3-fold site of O is empty, 1.12 Å from the O, 1.70 Å from the Ba and 2.08 Å from the H.", "relaxation_energy_eV": {"HSE06": 0.85, "DD-r²SCAN": 0.88, "HISS": 0.91, "r²SCAN": 0.77}, "phonon_energy_meV": {"HSE06": 29, "DD-r²SCAN": 29, "HISS": 30, "r²SCAN": 29}, "Huang_Rhys_factor": {"HSE06": 23.0, "DD-r²SCAN": 24.0, "HISS": 24.0, "r²SCAN": 20.0}}, {"charge": -3, "net_spin_μB": 0, "structure_in_HSE06": "One O lies between the sites, with 1 H at 0.98 Å, 2 Hf at 2.02 to 2.18 Å, 3 O at 2.32 to 2.61 Å and 1 Ba at 2.53 Å. One Ba lies 0.48 Å from a 7-fold site of Hf, with 9 O at 2.35 to 3.37 Å. One H lies between the sites, with 1 O at 0.98 Å. A 3-fold site of O is empty, 1.19 Å from the O, 1.67 Å from the Ba and 2.15 Å from the H.", "relaxation_energy_eV": {"HSE06": 0.76, "DD-r²SCAN": 0.8, "HISS": 0.83, "r²SCAN": 0.66}, "phonon_energy_meV": {"HSE06": 29, "DD-r²SCAN": 29, "HISS": 30, "r²SCAN": 28}, "Huang_Rhys_factor": {"HSE06": 20.0, "DD-r²SCAN": 21.0, "HISS": 22.0, "r²SCAN": 17.0}}], "electron_capture": {"reaction": "Ba_Hf–H_i(-2) + e⁻ → Ba_Hf–H_i(-3)", "centre": "repulsive", "energy_released_eV": {"HSE06": 0.26, "DD-r²SCAN": 0.57, "HISS": 0.34, "r²SCAN": -0.04}, "barrier_on_the_curves_eV": {"HSE06": 0.09, "DD-r²SCAN": 0.02, "HISS": 0.08}, "Marcus's_barrier_eV": {"HSE06": 0.09, "DD-r²SCAN": 0.02, "HISS": 0.08, "r²SCAN": 0.2}, "absorbed_light_that_frees_the_carrier_eV": {"HSE06": 1.11, "DD-r²SCAN": 1.45, "HISS": 1.26, "r²SCAN": 0.73}, "direct_multiphonon_cross_section_at_300_K_cm²": {"HSE06": 1.4e-19, "DD-r²SCAN": 2.5e-18, "HISS": 2.4e-19, "r²SCAN": 1.2e-21}, "its_range_among_the_hybrids_in_decades": 1.3, "in_HSE06": {"coupling_eV_per_u½Å": 0.042, "coupling_taken_at": "Ba_Hf–H_i(-3)", "Sommerfeld_factor_at_300_K": 0.00016, "coefficient_at_300_K_cm³_per_s": 1.3e-12, "cross_section_cm²": {"150 K": 3.4e-21, "450 K": 8.5e-19}, "its_activation_energy_near_300_K_eV": 0.13}}, "hole_capture": {"reaction": "Ba_Hf–H_i(-3) + h⁺ → Ba_Hf–H_i(-2)", "centre": "attractive", "energy_released_eV": {"HSE06": 5.46, "DD-r²SCAN": 6.01, "HISS": 6.23, "r²SCAN": 4.62}, "barrier_on_the_curves_eV": {"HSE06": "over 2.5", "DD-r²SCAN": "over 2.5", "HISS": "over 2.5", "r²SCAN": "over 2.5"}, "Marcus's_barrier_eV": {"HSE06": "over 2.5", "DD-r²SCAN": "over 2.5", "HISS": "over 2.5", "r²SCAN": "over 2.5"}, "emitted_light_eV": {"HSE06": 4.61, "DD-r²SCAN": 5.13, "HISS": 5.32, "r²SCAN": 3.85}, "its_width_at_0_K_eV": {"HSE06": 0.48, "DD-r²SCAN": 0.49, "HISS": 0.49, "r²SCAN": 0.47}, "doubts_on_the_cross_section": "In HSE06 the capture releases over three times its relaxation energy, where one vibration gives far too little, and other routes usually take over. An attractive centre often captures much faster through its hydrogen-like states.", "direct_multiphonon_cross_section_at_300_K_cm²": {"HSE06": "under 1e-24", "DD-r²SCAN": "under 1e-24", "HISS": "under 1e-24", "r²SCAN": "under 1e-24"}, "in_HSE06": {"coupling_eV_per_u½Å": 0.0093, "coupling_taken_at": "Ba_Hf–H_i(-2)", "Sommerfeld_factor_at_300_K": 45.0}}, "agreement_between_methods": {"the_level_lies": {"in the gap's upper half": "HSE06, DD-r²SCAN and HISS", "outside the gap": "r²SCAN"}, "the_lower_barrier_on_the_curves_is": {"the electron's": "HSE06, DD-r²SCAN, HISS and r²SCAN"}, "the_electron's_capture_is": {"not inverted": "HSE06, DD-r²SCAN, HISS and r²SCAN"}, "the_hole's_capture_is": {"inverted": "HSE06, DD-r²SCAN, HISS and r²SCAN"}, "range_of_λ_among_the_hybrids_as_percent_of_its_mean": 8}, "atoms_in_HSE06": {"orbital_that_takes_the_carrier": "By Löwdin's projections at x = 0.5 and one k-point, which can make like atoms differ, it has 27% on Hf1 (mostly d), 16% on Hf2 (mostly d), 15% on Hf4 (mostly d), 8% on Hf5 (mostly d) and 6% on Ba1 (mostly d), and 7% on the half of the atoms that is furthest from the defect.", "bonds_and_near_distances_that_change_most_Å_from_-2_to_-3": ["Hf6–O10 2.222 → 2.159", "O11–Ba1 3.431 → 3.371", "Hf2–O12 2.130 → 2.184", "Hf2–O3 2.085 → 2.137", "Hf4–O13 2.103 → 2.155", "O1–Hf3 3.002 → 2.952"], "columns": "atom | place at x = 0, in Å from the defect's middle | move to x = 1, in Å | moments at x = 0 and 1, in μB | Bader charges likewise", "nearest_atoms": ["Ba1 | -0.96 -1.33 -0.76 | 0.03 0.03 -0.02 | 0.08 0.00 | 1.51 1.48", "H1 | 0.15 1.33 0.72 | 0.01 0.06 0.02 | 0.01 0.00 | 0.61 0.61", "O1 | 0.39 0.47 0.33 | 0.00 0.05 0.04 | 0.03 0.00 | -1.37 -1.37", "O2 | -0.49 2.83 1.26 | -0.01 0.03 0.02 | 0.00 0.00 | -1.39 -1.39", "Hf1 | 1.72 1.07 -1.09 | 0.00 -0.06 0.01 | 0.28 0.00 | 2.46 2.20", "O3 | -0.16 0.27 2.59 | -0.01 -0.02 0.01 | 0.00 0.00 | -1.35 -1.35", "Hf2 | 1.19 -1.06 1.71 | 0.02 0.00 -0.09 | 0.10 0.00 | 2.70 2.58", "O4 | -0.15 -3.46 -1.31 | -0.01 -0.01 0.01 | 0.00 0.00 | -1.34 -1.34", "O5 | -0.07 2.26 -1.41 | -0.02 -0.01 0.01 | 0.00 0.00 | -1.36 -1.36", "O6 | -2.16 0.16 -2.20 | -0.01 0.01 -0.01 | 0.00 0.00 | -1.39 -1.39", "Hf3 | -1.80 1.46 2.12 | 0.01 -0.01 0.00 | 0.00 0.00 | 2.75 2.75", "O7 | 2.30 2.54 0.39 | 0.00 0.01 0.01 | 0.01 0.00 | -1.41 -1.42", "O8 | -0.43 -2.21 1.53 | 0.01 -0.01 -0.03 | 0.00 0.00 | -1.34 -1.34", "O9 | 2.86 -0.01 0.66 | 0.07 0.04 0.02 | 0.04 0.00 | -1.44 -1.44", "O10 | 2.21 -2.70 0.44 | 0.03 -0.07 0.04 | 0.03 0.00 | -1.44 -1.44", "O11 | 0.28 -2.18 -3.84 | -0.01 0.01 0.03 | 0.00 0.00 | -1.37 -1.38", "Hf4 | 3.72 -1.53 -0.57 | -0.07 0.01 0.00 | 0.13 0.00 | 2.70 2.58", "Hf5 | 2.01 -1.12 -3.59 | 0.00 0.00 0.06 | 0.06 0.00 | 2.74 2.69", "O12 | 1.85 -2.57 3.07 | 0.01 0.00 0.00 | 0.00 0.00 | -1.41 -1.41", "Hf6 | 3.37 -3.71 2.04 | 0.01 -0.01 0.01 | 0.01 0.00 | 2.76 2.75", "O13 | 5.53 -0.48 -0.32 | 0.00 0.00 0.00 | 0.00 0.00 | -1.36 -1.36"]}, "curves_in_HSE06": {"columns": "x | Q in u½Å | the cell's energy in eV above its own minimum, of Ba_Hf–H_i(-2) | of Ba_Hf–H_i(-3). Brackets mark a point that the curve leaves out, as one charge's electrons are changing their state there or before it, and a dash one that wasn't obtained.", "points": ["-3.83 | -8.79 | (5.169) | –", "-1.77 | -4.06 | (1.013) | –", "-1.07 | -2.47 | 0.568 | (1.425)", "-0.50 | -1.15 | 0.133 | (0.968)", "0.00 | 0.00 | 0.000 | 0.477", "0.25 | 0.57 | 0.035 | 0.278", "0.50 | 1.15 | 0.139 | 0.127", "0.75 | 1.72 | 0.316 | 0.032", "1.00 | 2.30 | 0.566 | 0.000", "1.52 | 3.49 | 1.330 | 0.149", "2.04 | 4.68 | 2.417 | 0.610", "2.56 | 5.88 | 3.846 | 1.407", "3.11 | 7.13 | 5.688 | 2.606"]}, "host_crystal": {"primitive_cell_Å": ["5.1136 0.0000 -0.0068", "0.0000 5.1816 0.0000", "-0.8647 0.0000 5.2237"], "supercell_matrix": [[-1, 2, -1], [1, 2, 1], [2, -1, -1]], "nearest_image_Å": 12.4, "means_over_directions_in_r²SCAN": {"optical_permittivity": 4.55, "static_permittivity": 17.6, "mean_longitudinal_optical_phonon_meV": 83}, "masses_of_one_band_and_valley_in_HSE06": {"electron": {"density_of_states": 1.6, "harmonic_mean": 1.3}, "hole": {"density_of_states": 3.1, "harmonic_mean": 2.7}}}, "notes_on_the_results": {"notes_with_values_in_HSE06_unless_they_name_another_method": ["Ba_Hf–H_i(-2) is never the lowest charge (a negative U), by at least 1.23 eV: -1 and -3 are equal at 4.37 eV from the valence band's edge.", "This Ba_Hf–H_i(-3) lies 2.33 eV above the lowest that was found at that charge, and so is metastable. The level between the two charges' lowest states is at 3.14 eV from the valence band's edge.", "In r²SCAN the level lies outside the gap, so one of the two charges would give up its carrier to a band."]}, "run_times": ["HSE06 relaxation and search for lower electronic states in our DFT code, 4 runs (145 atoms): 29 to 40 s each on one H100.", "HSE06 in our DFT code: both charges' relaxations, the points of both curves, and the searches for lower electronic states (145 atoms): 324 s on one H100.", "HSE06 relaxation of the perfect supercell, and band edges in the primitive cell, in our DFT code (144 atoms): 19 s on one H200.", "HSE06 electron–phonon couplings with the band edges in our DFT code (145 atoms): 166 s on one H100.", "DD-r²SCAN in our DFT code: both charges' relaxations, the points of both curves, and the searches for lower electronic states (145 atoms): 317 s on one H100.", "DD-r²SCAN relaxation of the perfect supercell, and band edges in the primitive cell, in our DFT code (144 atoms): 17 s on one H200.", "HISS in our DFT code: both charges' relaxations, the points of both curves, and the searches for lower electronic states (145 atoms): 401 s on one H100.", "HISS relaxation of the perfect supercell, and band edges in the primitive cell, in our DFT code (144 atoms): 49 s on one H200.", "r²SCAN in our DFT code: both charges' relaxations, the points of both curves, and the searches for lower electronic states (145 atoms): 2,373 s on 32 vCPUs (AMD EPYC 9755).", "r²SCAN relaxation of the perfect supercell, and band edges in the primitive cell, in our DFT code (144 atoms): 20 s on 32 vCPUs (AMD EPYC)."]}